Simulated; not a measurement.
{"formula": "IrPt2", "space_group": "I4/mmm", "property": "relaxed structure and formation energy", "method": {"name": "r²SCAN", "program": "dft", "known_error": "On alloys and other crystals with few anions or none in our tests, it missed measured formation enthalpies by 0.05 eV per atom and volumes by 1.5% on average. Its competing phases and elements may have used any of our builds. Put on one zero, their energies agreed within 0.13 meV per atom in nine of ten, but about one magnetic run in fifty ended in another state."}, "notes": ["A learned potential took the relaxation's first steps, and DFT finished it. No distortion of lower symmetry was looked for, except any that an order of spins or orbitals brings, so the crystal may be unstable against one.", "The values with spin–orbit coupling rest on a further run, with no atom moved. All the others leave it out.", "The hull is built from a list of measured and predicted phases of these elements, in the same method. Most of those were relaxed by a learned potential and then loosely by DFT, which in a few left the potential's cell as it was.", "In our tests the cohesive energies of 22 transition metals missed by 0.4 eV per atom on average, and a compound carries its elements' errors in proportion.", "The states at the Fermi level are averaged over about 0.1 eV.", "The formation energy is relative to fcc Ir and fcc Pt.", "Our list of phases has no other structure of this formula, so none was compared."], "structure": {"cell": {"a": 2.768, "c": 11.695}, "sites": [["Ir", "2a", 0, 0, 0], ["Pt", "4e", 0, 0, 0.337]], "relaxed_in": "r²SCAN", "before_relaxation": {"source": "a calculated one from the Alexandria database", "space_group": "I4/mmm", "cell": {"a": 2.793, "c": 11.771}, "sites": [["Ir", "2a", 0, 0, 0], ["Pt", "4e", 0, 0, 0.3369]]}}, "values": {"formation_energy_eV_per_atom": 0.082, "energy_above_hull_meV_per_atom": 82, "cohesive_energy_eV_per_atom": 6.08, "band_gap_eV": 0.0, "states_at_fermi_level_per_eV_per_atom": 1.74, "unenhanced_sommerfeld_coefficient_mJ_per_K2_per_mol_of_atoms": 4.09, "density_g_per_cm3": 21.58, "volume_Å3_per_atom": 14.94, "magnetic_order": "none", "list_of_orders": [{"order": "parallel spins (0.5 μB on Ir and 0.3 μB on Pt)", "energy_meV_per_magnetic_atom": -4.3}, {"order": "no moments", "energy_meV_per_magnetic_atom": 0}], "formation_energy_with_spin_orbit_eV_per_atom": 0.077, "band_gap_with_spin_orbit_eV": 0.0, "states_at_fermi_level_with_spin_orbit_per_eV_per_atom": 1.61, "dimensions_of_bonding": 3, "is_polar": false, "nearest_neighbours_Å": {"Ir–Pt": 2.73}, "neighbours": {"Ir": "8 Pt at 2.73 Å and 4 Ir at 2.77 Å [cuboctahedron]", "Pt": "4 Ir at 2.73 Å and 8 Pt (4 at 2.77 and 4 at 2.82 Å) [cuboctahedron]"}, "lowest_mixture_of_other_formulas": [{"formula": "Pt", "share_of_atoms": 0.667}, {"formula": "Ir", "share_of_atoms": 0.333}], "energy_above_that_mixture_meV_per_atom": 82}, "notes_on_the_results": {"notes": ["This is the lowest state found from ten collinear starts. The list's distances and energies, per Ir or Pt atom, are from rougher runs with fewer k-points, on the structure relaxed from parallel spins. With the two compared states relaxed and with the full k-points, the lowest of them loses its moments."]}, "run_times": {"relaxation_and_ground_state": ["The learned potential PET-MAD, first guess at the structure, which DFT may not use (3 atoms): 9 s on 4 vCPUs (AMD EPYC).", "r²SCAN single point, 17 runs: from 6 s (3 atoms, 675 k-points, light settings) to 29 s (6 atoms, 400 k-points, spin-polarised, light settings) on 4 vCPUs (Intel Xeon), summing to 4.3 min.", "r²SCAN relaxation, 4 runs (3 atoms, 800 k-points, spin-polarised): from 13 s (2 steps) to 26 s (5 steps) on 4 vCPUs (Intel Xeon), summing to 77 s.", "r²SCAN relaxation (3 atoms, 4,608 k-points, 5 steps): 12 s on 16 vCPUs (Intel Xeon).", "r²SCAN relaxation, 3 runs (3 atoms): from 36 s (800 k-points, spin-polarised, 2 steps) to 86 s (4,608 k-points, 7 steps) on 16 vCPUs (Intel Xeon), summing to 2.7 min.", "r²SCAN single point, 2 runs (3 atoms, 4,608 k-points, spin-polarised): 38 to 85 s each on 16 vCPUs.", "r²SCAN single point with band energies (3 atoms, 1,125 k-points, bands at 387 k-points): 12 s on 4 vCPUs (Intel Xeon).", "r²SCAN single point with density of states (3 atoms, 3,087 k-points): 17 s on 4 vCPUs (Intel Xeon).", "r²SCAN+SOC single point with density of states (3 atoms, 3,087 k-points): 25 s on 16 vCPUs (Intel Xeon).", "Together these used 1.8 vCPU-hours."]}}